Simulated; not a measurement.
{"formula": "Ta2VTe6", "space_group": "C2/m", "property": "magnetic moments under pressure", "method": {"name": "r²SCAN+rVV10, from cells of slightly less and more volume with the shape and atoms relaxed, at 0 K", "program": "dft", "known_error": "In our tests of r²SCAN on three strongly magnetic metals, the net moment's fall with pressure was within 12% of the measured one in two of them, but three times too small in YFe₂, and in 29 crystals whose d ln m/d ln V was 1 or more, another meta-GGA found no magnetic order in half, and typically differed by a factor of two in the rest."}, "notes": ["Its molecules, chains or layers are only weakly bound to one another, so the modulus, and any slope per GPa, is rough.", "The values leave out spin–orbit coupling.", "The remaining notes are on the crystal's structure and ground state.", "r²SCAN+rVV10 can give a metal moments that are too large, or that the real one lacks, and can choose the wrong order."], "caution": "The crystal's structure or ground state is in some doubt; see the notes after the results.", "structure": {"cell": {"a": 14.99, "b": 3.727, "c": 9.431, "beta": 109.83}, "sites": [["Ta", "4i", 0.3489, 0, 0.7008], ["V", "2a", 0, 0, 0], ["Te", "4i", 0.0159, 0, 0.3028], ["Te", "4i", 0.3007, 0, 0.3724], ["Te", "4i", 0.3579, 0, 0.9858]], "relaxed_in": "r²SCAN+rVV10", "starting_structure": "a calculated one from the Open Quantum Materials Database"}, "values": {"log_moment_slope_with_log_volume": 0.36, "hydrostatic_bulk_modulus_GPa": 27.5}, "ground_state": {"method": "r²SCAN+rVV10", "program": "dft", "energy_above_hull_meV_per_atom": 27, "magnetic_order": "antiferromagnetic"}, "notes_on_the_results": {"notes": ["With 2% less and more volume (steps of 0.02 in ln V), and the shape and atoms relaxed, in the same magnetic order, the pressure changes by +0.60 and −0.50 GPa, which is a bulk modulus of 27.5 GPa. Each 1% of volume changes a by 0.60%, b by 0.16% and c by 0.43%, and the angles too.", "The integral of the spin density's size, which is 0.34 μB per atom, changes by −0.79% when squeezed and by +0.67% when stretched, so d ln m/d ln V is 0.36.", "The remaining notes are on the crystal's structure and ground state.", "Against the structure on which the magnetic orders were first compared, the lowest one's relaxation strains the crystal by up to 1.2% and shifts atoms by up to 0.12 Å."]}, "run_times": {"this_property": ["r²SCAN+rVV10 relaxation in a fixed cell, 11 runs (18 atoms, 192 k-points, spin-polarised): from 83 s to 5.8 min (both of those: 5 steps) on 16 vCPUs, summing to 38 min."]}}